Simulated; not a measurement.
{"series": "K on Zr's site in different crystals", "what_changes": "the host, in order of its band gap", "about": "These values are gathered from the members' own records, and the series may have further members that aren't given here. A pair of members is compared in the methods that have both. The methods disagree on it if two put it in opposite orders, each by more than any stated margin, and it's otherwise too close to tell if one is within that margin. Signs are counted likewise. A percentage is null where the mean size is within the margin. Agreement between methods doesn't show that they're right.", "quantities": [{"quantity": "formation energy from the elements at 0 K, with the Fermi level in mid-gap, in eV", "methods_and_checks": ["The guest comes from its element at 0 K, and any atom that it replaces returns to its own, so no compound limits their chemical potentials. The Fermi level is in the middle of HSE06's gap, and each method has its own lowest charge there. The elements have r²SCAN's structures and magnetic orders in each method, but for weak moments and moves worth under 0.05 eV, and any change that r²SCAN found in a larger supercell is added in each. Unless it's noted otherwise, the r²SCAN and rev-vdW-DF2 values are VASP's, shifted by our DFT code's difference from it on single points in r²SCAN. The HSE06 value comes from the same code and supercells as its levels, with no dispersion forces. The rev-vdW-DF2 value comes from single points in VASP on r²SCAN's structures and spins, at each charge within 0.5 eV of the lowest in r²SCAN. HSE06's and rev-vdW-DF2's formation energies haven't been checked against measurements."], "members": [{"member": "PbZrO3 (Pbam)", "note": "HSE06's value rests on elemental Zr, and a hybrid is poorly suited to a metal with partly filled d bands. The host is probably unstable at 0 K.", "r²SCAN": 7.6, "HSE06": 7.64, "rev-vdW-DF2": 7.01}, {"member": "ZrO2 (P2_1/c)", "note": "HSE06's value rests on elemental Zr, and a hybrid is poorly suited to a metal with partly filled d bands.", "r²SCAN": 9.28, "HSE06": 9.45, "rev-vdW-DF2": 8.5}, {"member": "HfZrO4 (Cmmm)", "note": "HSE06's value rests on elemental Zr, and a hybrid is poorly suited to a metal with partly filled d bands. In DD-RSH-CAM a state came from a start with a further trapped hole, which r²SCAN wasn't given.", "r²SCAN": 8.64, "HSE06": 8.83, "rev-vdW-DF2": 8.07}, {"member": "HfZrO4 (P-1)", "note": "HSE06's value rests on elemental Zr, and a hybrid is poorly suited to a metal with partly filled d bands. In HSE06 and DD-RSH-CAM a state came from a start with a further trapped hole, which r²SCAN wasn't given.", "r²SCAN": 9.17, "HSE06": 9.4, "rev-vdW-DF2": 8.52}, {"member": "ZrO2 (Pca2_1)", "note": "HSE06's value rests on elemental Zr, and a hybrid is poorly suited to a metal with partly filled d bands. It was also given starting structures that our other runs suggested, which other members may have lacked.", "r²SCAN": 8.36, "HSE06": 8.52, "rev-vdW-DF2": 7.59}, {"member": "HfZrO4 (P2_1)", "note": "HSE06's value rests on elemental Zr, and a hybrid is poorly suited to a metal with partly filled d bands.", "r²SCAN": 8.2, "HSE06": 8.48, "rev-vdW-DF2": 7.61}, {"member": "ZrO2 (P4_2/nmc)", "note": "HSE06's value rests on elemental Zr, and a hybrid is poorly suited to a metal with partly filled d bands.", "r²SCAN": 8.15, "HSE06": 8.23, "rev-vdW-DF2": 7.46}], "agreement": {"margin": 0.1, "all methods": {"on_each_member's_sign": {"agree": 7, "disagree": 0}, "on_each_pair's_order": {"agree": 18, "disagree": 0, "too_close_to_tell": 3}}, "HSE06 against r²SCAN": {"on_each_member's_sign": {"agree": 7, "disagree": 0}, "on_each_pair's_order": {"agree": 18, "disagree": 0, "too_close_to_tell": 3}, "mean_difference": 0.164, "mean_absolute_difference_as_percent_of_the_mean_size": 1.9, "mean_absolute_difference_in_changes_between_members_as_percent_of_their_mean_size": 14.0}, "rev-vdW-DF2 against r²SCAN": {"on_each_member's_sign": {"agree": 7, "disagree": 0}, "on_each_pair's_order": {"agree": 18, "disagree": 0, "too_close_to_tell": 3}, "mean_difference": -0.663, "mean_absolute_difference_as_percent_of_the_mean_size": 7.8, "mean_absolute_difference_in_changes_between_members_as_percent_of_their_mean_size": 14.5}}}, {"quantity": "the donor level, at which it stops being positive, in eV below the conduction-band bottom", "methods_and_checks": ["Each member is one guest atom in a supercell at one k-point, corrected for the cell's size, and usually by a larger cell in r²SCAN, which in narrow gaps has four. With VASP its structures were searched for in PBEsol and relaxed in r²SCAN, with rVV10 where that is named. The hybrids HSE06 and DD-RSH-CAM, in our DFT code, start mainly from those and from each other's, and r²SCAN's levels are set against HSE06's band edges, so the three aren't independent. Spin–orbit coupling is left out. Where an element has several sites, members may be on different ones. A value that isn't settled is left out, and the members' own records have further doubts. On 104 measured levels r²SCAN was 14% of the gap off on average, which passed our mark. It missed on 3d metals on a site and in Ge. On 105 measured levels HSE06 was 13% of the gap off on average, which passed our mark. It missed on 3d metals on a site, on interstitials and in Ge. On 98 measured levels DD-RSH-CAM was 16% of the gap off on average, which passed our mark. It missed on 3d metals on a site, on interstitials, in Ge, on single acceptors, on interstitial hydrogen and on 3d metals. The tests of the method as it's run here weren't blind: the calculation, and our rules for which values count, were refined after results on those cases had been seen, though nothing was fitted to them. In earlier blind tests against measurement, all three passed our mark on hydrogen and missed it on single donors, and r²SCAN passed it on 3d metals and missed it on single acceptors. A level in the gap is never negative, so the tally of signs says nothing here."], "members": [{"member": "ZrO2 (P2_1/c)", "r²SCAN": 3.96, "HSE06": 3.94, "DD-RSH-CAM": 4.43}, {"member": "HfZrO4 (Cmmm)", "note": "It isn't settled in r²SCAN. In DD-RSH-CAM a state came from a start with a further trapped hole, which r²SCAN wasn't given.", "HSE06": 4.52, "DD-RSH-CAM": 4.76}, {"member": "HfZrO4 (P-1)", "note": "It isn't settled in r²SCAN. In HSE06 and DD-RSH-CAM a state came from a start with a further trapped hole, which r²SCAN wasn't given.", "HSE06": 4.55, "DD-RSH-CAM": 4.82}, {"member": "ZrO2 (Pca2_1)", "note": "It is (+1/−1) in HSE06 and DD-RSH-CAM. It was also given starting structures that our other runs suggested, which other members may have lacked.", "r²SCAN": 4.63, "HSE06": 4.34, "DD-RSH-CAM": 4.63}, {"member": "HfZrO4 (P2_1)", "note": "It is (+1/−1) in HSE06 and DD-RSH-CAM. It isn't settled in r²SCAN.", "HSE06": 4.53, "DD-RSH-CAM": 4.82}, {"member": "ZrO2 (P4_2/nmc)", "note": "None is counted, though there may be one, in r²SCAN. It isn't settled in HSE06 and DD-RSH-CAM."}], "agreement": {"margin": 0.05, "all methods": {"on_each_member's_sign": {"agree": 5, "disagree": 0}, "on_each_pair's_order": {"agree": 7, "disagree": 0, "too_close_to_tell": 3}}, "DD-RSH-CAM against HSE06": {"on_each_member's_sign": {"agree": 5, "disagree": 0}, "on_each_pair's_order": {"agree": 7, "disagree": 0, "too_close_to_tell": 3}, "mean_difference": 0.316, "mean_absolute_difference_as_percent_of_the_mean_size": 7.2, "mean_absolute_difference_in_changes_between_members_as_percent_of_their_mean_size": 36.9}, "r²SCAN against HSE06": {"on_each_member's_sign": {"agree": 2, "disagree": 0}, "on_each_pair's_order": {"agree": 1, "disagree": 0}, "mean_difference": 0.155, "mean_absolute_difference_as_percent_of_the_mean_size": 3.7, "mean_absolute_difference_in_changes_between_members_as_percent_of_their_mean_size": 67.5}}}, {"quantity": "the acceptor level, at which it turns negative, in eV above the valence-band top", "methods_and_checks": ["Each member is one guest atom in a supercell at one k-point, corrected for the cell's size, and usually by a larger cell in r²SCAN, which in narrow gaps has four. With VASP its structures were searched for in PBEsol and relaxed in r²SCAN, with rVV10 where that is named. The hybrids HSE06 and DD-RSH-CAM, in our DFT code, start mainly from those and from each other's, and r²SCAN's levels are set against HSE06's band edges, so the three aren't independent. Spin–orbit coupling is left out. Where an element has several sites, members may be on different ones. A value that isn't settled is left out, and the members' own records have further doubts. On 104 measured levels r²SCAN was 14% of the gap off on average, which passed our mark. It missed on 3d metals on a site and in Ge. On 105 measured levels HSE06 was 13% of the gap off on average, which passed our mark. It missed on 3d metals on a site, on interstitials and in Ge. On 98 measured levels DD-RSH-CAM was 16% of the gap off on average, which passed our mark. It missed on 3d metals on a site, on interstitials, in Ge, on single acceptors, on interstitial hydrogen and on 3d metals. The tests of the method as it's run here weren't blind: the calculation, and our rules for which values count, were refined after results on those cases had been seen, though nothing was fitted to them. In earlier blind tests against measurement, all three passed our mark on hydrogen and missed it on single donors, and r²SCAN passed it on 3d metals and missed it on single acceptors. A level in the gap is never negative, so the tally of signs says nothing here."], "members": [{"member": "ZrO2 (P2_1/c)", "r²SCAN": 1.25, "HSE06": 1.36, "DD-RSH-CAM": 2.15}, {"member": "HfZrO4 (Cmmm)", "note": "It is (0/−3) in HSE06. It is (0/−2) in DD-RSH-CAM. It isn't settled in r²SCAN. In DD-RSH-CAM a state came from a start with a further trapped hole, which r²SCAN wasn't given.", "HSE06": 1.07, "DD-RSH-CAM": 1.82}, {"member": "HfZrO4 (P-1)", "note": "It isn't settled in r²SCAN. In HSE06 and DD-RSH-CAM a state came from a start with a further trapped hole, which r²SCAN wasn't given.", "HSE06": 1.35, "DD-RSH-CAM": 2.13}, {"member": "ZrO2 (Pca2_1)", "note": "It is (+1/−1) in HSE06 and DD-RSH-CAM. It was also given starting structures that our other runs suggested, which other members may have lacked.", "r²SCAN": 1.12, "HSE06": 1.18, "DD-RSH-CAM": 1.85}, {"member": "HfZrO4 (P2_1)", "note": "It is (+1/−1) in HSE06 and DD-RSH-CAM. It isn't settled in r²SCAN.", "HSE06": 1.21, "DD-RSH-CAM": 1.9}, {"member": "ZrO2 (P4_2/nmc)", "note": "None is counted, though there may be one, in r²SCAN. It isn't settled in HSE06 and DD-RSH-CAM."}], "agreement": {"margin": 0.05, "all methods": {"on_each_member's_sign": {"agree": 5, "disagree": 0}, "on_each_pair's_order": {"agree": 7, "disagree": 0, "too_close_to_tell": 3}}, "DD-RSH-CAM against HSE06": {"on_each_member's_sign": {"agree": 5, "disagree": 0}, "on_each_pair's_order": {"agree": 7, "disagree": 0, "too_close_to_tell": 3}, "mean_difference": 0.736, "mean_absolute_difference_as_percent_of_the_mean_size": 59.6, "mean_absolute_difference_in_changes_between_members_as_percent_of_their_mean_size": 44.0}, "r²SCAN against HSE06": {"on_each_member's_sign": {"agree": 2, "disagree": 0}, "on_each_pair's_order": {"agree": 1, "disagree": 0}, "mean_difference": -0.085, "mean_absolute_difference_as_percent_of_the_mean_size": 6.7, "mean_absolute_difference_in_changes_between_members_as_percent_of_their_mean_size": 27.8}}}]}